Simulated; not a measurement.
{"step": "Si–H → H in one of that atom's back bonds", "site": "a dangling bond on Si, backed by three C", "place": "0.8 Å into the 4H-SiC from interface 1, the Si face, (0001), of 4H-SiC under Al₂O₃", "stack": "Al₂O₃ on 4H-SiC(0001)", "series": ["the step X–H → H in one of that atom's back bonds (X is the site's own atom), at the dangling bonds in a stack of Al₂O₃ on 4H-SiC(0001)"], "model": "The clean cell has 285 atoms and is 11.1 × 11.1 Å in the plane. It repeats 12 Å of 4H-SiC and 12 Å of amorphous Al₂O₃, with no vacuum. The cell is a periodic stack of 12 Å of 4H-SiC(0001), at its own r²SCAN lattice in the plane, and 12 Å of amorphous Al₂O₃, of about 3.1 g/cm³. The channel's two faces have 13 Si–O, 7 C–Al, 6 C–O, 2 C–H and 2 Si–H bonds. The film has just enough oxygen to close every shell. The learned potentials NEP89 and PET-MAD melted the film and cooled it over about 90 ps, with restraints that kept the faces' chosen bonds, the layers and a small dipole, and kept it from crystallising. It was chosen from several such quenches for a clean gap and a weak field in the channel, in r²SCAN. r²SCAN made and undid 12 defects in it, to let it settle, and relaxed its atoms and its period. A real interface has many local structures, and this is only one model. The disorder of so small a cell leaves a built-in field of about 0.9 V/nm in the film, in HSE06, which shifts its levels with depth.", "method": "Plane-wave PAW DFT in our DFT code, with waves that fade out about a cutoff of 510 eV and end at 561, the one k-point (¼, ¼, ¼) and 0.01 eV of Gaussian smearing. A model of springs sketched routes for this step, with its possible partners and the sides from which they meet. A learned potential followed those, and proposed 3 routes. The meta-GGA r²SCAN took a single point at each one's top, and relaxed the ends of each, with all atoms free in a fixed lattice. It ran a climbing-image nudged elastic band of five inner images on 3 of them, and the one with about the lowest top is given, with a preference for the named bonds and for low ends. The screened hybrid HSE06 then relaxed that route's ends and band again. The values in the double range-separated hybrid HISS are single points on HSE06's structures. The values in the GGA RPBE are single points on r²SCAN's structures. The periodic images of each stage's fitted dipole are removed by this study's own model of layered dielectrics. Every functional's start, top and end were solved with a search for lower electronic states. This is one step at one site of one model, and another mechanism can be lower. The energies have no vibrations, tunnelling or temperature.", "known_errors": "Against 10 measured activation energies of H₂'s reaction with dangling bonds and of the H's loss, with zero-point terms, HSE06 was 0.35 eV off on average (16% of their size). That missed our marks, but beat predicting no change between like cases. The others' mean misses were: HISS 0.36 eV (17%), r²SCAN 0.39 eV (18%). At the Si and Ge of a channel, its barriers counted from H₂ in the gas were on average 0.33 eV too low (21%), and its energies to free an H atom 0.48 eV too high (18%). Some of the measured barriers count from H₂ dissolved in the oxide, which could move that first error by 0.1 eV (6%) either way. Those are all in Si, SiGe, SiC or SiO₂, and no other material's, passivant's or step's energy was checked. In 162 cases drawn at random, a wider search from another seed found a top over 0.1 eV lower in r²SCAN for 11, by up to 1.05 eV (65% of its barrier). In 124 cases, VASP's r²SCAN barrier on the same structures differed by 0.01 eV on average (0.9%).", "conventions": "The reaction energy is the end's less the start's. Each is this route's own local minimum, with the reactants or the products side by side, and their lowest form can lie well under it. Atoms keep their numbers in the clean stack, but for added ones and the site's own H, which follow those, and z runs across the layers. Each near atom is given in one periodic image, so a bond may cross the cell's edge. An IAO charge is an atom's charge in our DFT code's intrinsic atomic orbitals.", "bonds_in_HSE06": {"broken": ["C127–Si143"], "formed": ["C127–H286"]}, "barrier_eV": {"HSE06": 3.37, "HISS": 3.6, "r²SCAN": 3.32, "RPBE": 3.19}, "reverse_barrier_eV": {"HSE06": 0.17, "HISS": 0.24, "r²SCAN": 0.14, "RPBE": 0.13}, "reaction_energy_eV": {"HSE06": 3.2, "HISS": 3.37, "r²SCAN": 3.17, "RPBE": 3.06}, "agreement_of_the_functionals": {"spread_of_the_barrier": "0.41 eV, or 12% of HSE06's barrier", "all_give_the_reaction_energy_one_sign": true}, "paths": {"HSE06": {"distance_along_it_angstrom": [0.0, 0.38, 0.87, 1.32, 1.78, 2.06, 2.32], "uncorrected_energy_eV": [0.0, 0.12, 0.79, 2.34, 3.37, 3.24, 3.2], "lengths_angstrom": {"C127–Si143": [1.89, 1.88, 1.91, 2.11, 2.34, 2.52, 2.68], "C127–H286": [2.74, 2.55, 2.18, 1.78, 1.36, 1.17, 1.13]}}, "r²SCAN": {"distance_along_it_angstrom": [0.0, 0.38, 0.69, 1.04, 1.43, 1.79, 2.26], "uncorrected_energy_eV": [0.0, 0.12, 0.45, 1.29, 2.73, 3.32, 3.17], "lengths_angstrom": {"C127–Si143": [1.89, 1.88, 1.88, 1.98, 2.2, 2.37, 2.67], "C127–H286": [2.75, 2.55, 2.34, 2.02, 1.69, 1.37, 1.14]}}}, "hydrogen's_vibrations_in_r²SCAN": {"moving_atoms_with_all_others_held": ["H286"], "harmonic_modes_per_cm": {"start": [792, 808, 2123], "top": ["810i", 867, 1918], "end": [740, 1054, 2377]}, "zero_point_energy_to_add_eV": {"barrier": {"H": -0.058, "D": -0.041}, "reverse_barrier": {"H": -0.086, "D": -0.061}, "reaction_energy": {"H": 0.028, "D": 0.02}}}, "rates": {"about": "Estimates as (kT/h) exp(−barrier/kT), with any zero-point term above, and with no entropy or tunnelling. They are for atoms that already lie as at that end, so the supply of a reactant isn't in them. A barrier under 0.15 eV has none, nor has a path with no top between its ends, or an end that is held or that lies over a dip. The isotope ratio is from the harmonic partition functions of the modes above. An error of 0.1 eV is a factor of 18 at 125 °C, and of 6 at 400 °C.", "forward at 125 °C": {"log10_per_second": {"HSE06": -29.0, "HISS": -31.9, "r²SCAN": -28.4, "RPBE": -26.7}, "spread_in_decades": 5.2, "rate_over_that_with_D_for_every_moving_H": 1.8}, "forward at 400 °C": {"log10_per_second": {"HSE06": -11.6, "HISS": -13.4, "r²SCAN": -11.3, "RPBE": -10.3}, "spread_in_decades": 3.1, "rate_over_that_with_D_for_every_moving_H": 1.6}, "reverse at 125 °C": {"log10_per_second": {"HISS": 11.0}, "rate_over_that_with_D_for_every_moving_H": 2.2}, "reverse at 400 °C": {"log10_per_second": {"HISS": 12.0}, "rate_over_that_with_D_for_every_moving_H": 1.7}}, "electrons_in_HSE06": {"gap of 4H-SiC, eV": 3.13, "start": {"iao_charges": {"H286": -0.13, "Si143": 0.94, "C127": -1.09}}, "top": {"iao_charges": {"H286": 0.13, "Si143": 0.57, "C127": -1.01}, "localised orbitals over the valence edge of 4H-SiC": [{"eV": 0.75, "spin": "both", "filling": 1.0, "largest_shares": {"Si143": 0.34, "C127": 0.15, "H286": 0.14, "C126": 0.05}}, {"eV": 4.19, "spin": "both", "filling": 0.0, "largest_shares": {"Si143": 0.13, "C127": 0.06, "H286": 0.04, "Si146": 0.02}}]}, "end": {"iao_charges": {"H286": 0.12, "Si143": 0.54, "C127": -0.98}, "localised orbitals over the valence edge of 4H-SiC": [{"eV": 0.5, "spin": "both", "filling": 1.0, "largest_shares": {"Si143": 0.44, "C126": 0.09, "H286": 0.08, "C131": 0.08}}, {"eV": 3.48, "spin": "both", "filling": 0.0, "largest_shares": {"Si143": 0.14, "H286": 0.04, "C127": 0.04}}]}}, "ends_in_HSE06": {"start": [{"atom": "H286", "bonds_angstrom": {"Si143": 1.491}}, {"atom": "Si143", "bonds_angstrom": {"H286": 1.491, "C131": 1.869, "C127": 1.886, "C126": 1.886}, "bond_angles_degrees": [107.5, 108.1, 109.6, 110.0, 110.2, 111.3]}, {"atom": "C127", "bonds_angstrom": {"Si144": 1.873, "Si139": 1.885, "Si143": 1.886, "Si112": 1.896}, "bond_angles_degrees": [108.1, 108.6, 109.4, 109.9, 110.2, 110.7]}], "end": [{"atom": "H286", "bonds_angstrom": {"C127": 1.129, "Si143": 1.693}, "bond_angles_degrees": [142.7]}, {"atom": "Si143", "bonds_angstrom": {"H286": 1.693, "C131": 1.894, "C126": 1.917}, "bond_angles_degrees": [100.1, 100.2, 107.4]}, {"atom": "C127", "bonds_angstrom": {"H286": 1.129, "Si144": 1.854, "Si139": 1.865, "Si112": 1.883}, "bond_angles_degrees": [91.9, 93.1, 112.0, 113.2, 116.3, 128.5]}]}, "near_atoms_in_HSE06_angstrom": {"start": {"H286": [0.87, -0.84, 0.89], "C127": [-0.41, 0.41, -1.19], "Si143": [0.89, -0.81, -0.6], "Si139": [-2.12, -0.11, -0.57], "Si144": [0.01, 2.13, -0.58], "O154": [-2.03, -0.16, 1.09], "O159": [-0.12, 2.23, 1.07], "C126": [0.46, -2.54, -1.21], "C131": [2.6, -0.33, -1.2], "Si112": [-0.4, 0.42, -3.08], "Al274": [-1.31, -1.62, 2.39], "Si138": [-1.24, -3.03, -0.59], "C123": [-2.54, -1.83, -1.17], "C132": [1.72, 2.62, -1.18], "Si147": [3.0, 1.39, -0.54], "O153": [-1.08, -3.01, 1.09], "O162": [3.04, 1.26, 1.05], "C124": [-3.39, 1.13, -1.2], "C128": [-1.26, 3.39, -1.18], "Si111": [0.46, -2.54, -3.1], "Si116": [2.59, -0.32, -3.09], "O257": [0.07, -2.64, 3.19], "Si142": [1.76, -3.77, -0.62], "C94": [-2.11, -0.08, -3.71], "Si146": [3.92, -1.49, -0.51], "C99": [0.02, 2.14, -3.72], "O157": [1.75, -3.84, 1.05]}, "top, those over 0.1 Å from the start": {"H286": [0.0, 0.0, 0.0], "C127": [-0.49, 0.48, -1.17], "Si143": [1.1, -1.02, -0.36]}, "end, those over 0.1 Å from the start": {"H286": [0.01, 0.03, -0.41], "C127": [-0.58, 0.56, -1.21], "Si143": [1.22, -1.13, -0.17], "Si144": [-0.04, 2.22, -0.59]}}, "other_routes_in_r²SCAN": ["Its top lies 0.01 eV over the given one's.", "Its top lies 0.05 eV over the given one's."], "run_times": ["r²SCAN relaxation in our DFT code (285 atoms): 49 s on 16 vCPUs (AMD EPYC).", "r²SCAN single point with a search for lower states in our DFT code, 4 runs (285 atoms): 80 to 373 s each on 16 vCPUs (AMD EPYC, Intel Xeon).", "sketches of the reaction's routes from a model of springs: 5 s on 2 vCPUs (Intel Xeon).", "searches for saddles and their ends with a learned potential, and not DFT (285 atoms): 12 s on one shared H100.", "r²SCAN single point in our DFT code, 3 runs (285 atoms): 35 to 43 s each on 16 vCPUs (AMD EPYC, Intel Xeon).", "r²SCAN relaxation of a reaction's end in our DFT code, 6 runs (285 atoms): 47 to 144 s each on 16 vCPUs (AMD EPYC, Intel Xeon).", "r²SCAN elastic band in our DFT code, 3 runs (285 atoms): 587 to 4,584 s each on 16 vCPUs (AMD EPYC, Intel Xeon).", "HSE06 relaxation in our DFT code (285 atoms): 221 s on 16 vCPUs (AMD EPYC).", "HSE06 single point with a search for lower states in our DFT code (285 atoms): 33 s on one H200.", "HSE06 relaxation of a reaction's end in our DFT code, 2 runs (285 atoms): 269 to 773 s each on 16 vCPUs (Intel Xeon).", "HSE06 elastic band in our DFT code (285 atoms): 1,257 s on 32 vCPUs (AMD EPYC).", "HSE06 single point with a search for lower states in our DFT code, 3 runs (285 atoms): 453 to 2,283 s each on 32 vCPUs (AMD EPYC, Intel Xeon).", "HISS single point with a search for lower states in our DFT code, 3 runs (285 atoms): 432 to 1,406 s each on 32 vCPUs (AMD EPYC, Intel Xeon).", "HISS single point with a search for lower states in our DFT code (285 atoms): 75 s on one H200.", "RPBE single point with a search for lower states in our DFT code, 4 runs (285 atoms): 58 to 141 s each on 16 vCPUs (AMD EPYC).", "r²SCAN displacements of hydrogen in our DFT code, 3 runs (285 atoms): 123 to 400 s each on 16 vCPUs (AMD EPYC, Intel Xeon)."]}